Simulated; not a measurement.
{"formula": "Pd4Pt5Ag2", "space_group": "C2/m", "property": "optical response and colour of a metal", "method": {"name": "r²SCAN", "program": "dft", "known_error": "In our tests on 21 metals, its reflectance near 633 nm missed the measured one by 4 percentage points in the median, but by 19 to 28 in copper, TiN and AuAl₂, and in an earlier test by 38 in VN."}, "notes": ["The spectrum is that of independent particles, without local fields or spin–orbit coupling. The free electrons' damping isn't calculated, but taken as 0.1 eV. The transitions between bands are smeared by 0.1 eV, and their lifetimes, which would smooth peaks and dips, are left out.", "A reflectance is a flat surface's at normal incidence, and the colour is that of its mirror reflection in daylight. They and ε are means over polarisations. The film is free-standing and has that mean ε, and the sunlight is AM1.5G. The sphere is far smaller than the wavelength, and a value for a range is a mean over photon energy.", "The lowest plasmon is taken as the first energy at which ε₁ rises through zero with an ε₂ under 2, or under 5 if that zero is sharp."], "structure": {"cell": {"a": 18.24, "b": 2.731, "c": 6.971, "beta": 96.76}, "sites": [["Pd", "4i", 0.3145, 0, 0.5541], ["Pd", "4i", 0.4617, 0, 0.6523], ["Pt", "2a", 0, 0, 0], ["Pt", "4i", 0.26, 0, 0.1755], ["Pt", "4i", 0.3709, 0, 0.9343], ["Ag", "4i", 0.0995, 0, 0.696]], "relaxed_in": "r²SCAN", "starting_structure": "a calculated one from the Alexandria database"}, "values": {"unscreened_plasma_energy_of_free_electrons_eV": 4.35, "least_unscreened_plasma_energy_over_polarisations_eV": 2.99, "polarisation_of_plasmon_and_onset": "in the direction in which the crystal conducts best", "lowest_plasmon_eV": null, "interband_onset_eV": null, "reflectance_percent": {"450 nm": 65, "550 nm": 69, "633 nm": 72, "650 nm": 72}, "permittivity_at_633_nm": {"ε1": -16, "ε2": 20}, "interband_ε2": {"0.5 eV": 151, "0.75 eV": 93, "1 eV": 62, "1.25 eV": 43, "1.5 eV": 30, "2 eV": 20, "3 eV": 11, "5 eV": 4.9}, "plasmonic_quality_−ε1/ε2_at_633_nm": 0.79, "colour_CIELAB": {"L*": 86, "a*": 1, "b*": 3, "C*": 3}, "sunlight_absorbed_by_an_opaque_piece_percent": 26, "daylight_through_a_10_nm_film_percent": 21, "width_of_hyperbolic_range_eV": 0.0, "absorption_of_a_small_sphere_in_water_um2_per_um3": {"400 to 700 nm": 15, "700 to 1350 nm": 2.7}, "mean_interband_ε2_from_800_to_2500_nm": 70}, "ground_state": {"method": "r²SCAN", "program": "dft", "energy_above_hull_meV_per_atom": 59, "magnetic_order": "none"}, "notes_on_the_results": {"notes": ["The free electrons' plasma energy is 4.35 eV (5.9 along b, 3.5 at 16° from c and 3.0 at 23° from a). The plasmon is given for light polarised in the direction in which the crystal conducts best. That polarisation's ε₁ first rises through zero at 7.61 eV, but with an ε₂ of 3.0 that is too damped to count as a plasmon. With such a loss a zero counts only if its width is under a fifth of its energy, and this one's width is more than that energy. That polarisation has no plasmon up to 24 eV.", "For light polarised in the direction in which the crystal conducts best, the ε₂ of the transitions between bands is already over 1 at 0.3 eV, the lowest energy that is looked at, so no onset is given.", "At 633 nm, depending on the polarisation, the reflectance runs from 70 to 73%, a contrast of 3 points.", "The absorption of a small sphere of it in water has no strong, clear peak between 0.5 and 5 eV, but rises to 101 μm² per μm³ by 5 eV. The sphere's plasmon needs ε₁ near −3.5 and a small ε₂.", "From 6.84 eV to 7.61 eV, ε₁ is negative for one polarisation and positive for another. But to count as hyperbolic it has to be larger in size than ε₂ in both, and no such range is 0.05 eV wide. Within that stretch it comes nearest at 7.22 eV, where ε is −0.26 + 3.2i along b and 0.25 + 3.1i at 5° from c."]}, "run_times": {"this_property": ["r²SCAN single point with independent-particle optics (11 atoms, 400 k-points, 202 bands, k·p interpolation between the k-points): 1.9 min on 16 vCPUs (Intel Xeon)."]}}